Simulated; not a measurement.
{"formula": "EuGa2Se4", "space_group": "Fddd", "property": "the gap and the moments in a hybrid functional", "method": {"name": "a hybrid functional, starting from the crystal as relaxed in r²SCAN+rVV10", "program": "our DFT code", "settings": {"hybrid": "PBE0"}, "run_in": "PBE0", "as_run": ["Our DFT code calculated the crystal as relaxed in r²SCAN+rVV10, with no atom moved and in its magnetic order, in PBE0, which has 25% exact exchange at every range, with the rest of exchange and correlation from PBE."], "in_general": "Bands and any moments are made self-consistent in the hybrid from the ground state's magnetic order, with atoms held and without spin–orbit coupling. The less a crystal screens, the more exact exchange it needs. In our tests against 125 nonmagnetic solids' measured gaps, HSE06 was mostly nearer where PBE0 gave under 5 eV, which averaged 0.5 too wide. PBE0 was nearer above. Beyond 6.5 eV both fell short. Our DFT code gives the levels and the moments, and our own scripts find the band edges among them.", "caveats": ["With divalent europium a hybrid's gap can depend on the code. In HSE06, on the same structures of 18 such crystals, VASP's gap was 6 to about 75% narrower than that of our DFT code, with a median of 13%. The difference was mostly about 0.2 eV, so it matters most in narrow gaps. Our DFT code is probably nearer to HSE06's own result, since its all-electron and PAW gaps agreed within 3% in three such crystals, though no independent code has confirmed that."]}, "notes": ["Our DFT code calculated the crystal as relaxed in r²SCAN+rVV10, with no atom moved and in its magnetic order, in PBE0, which has 25% exact exchange at every range, with the rest of exchange and correlation from PBE."], "structure": {"origin_choice": 2, "cell": {"a": 12.751, "b": 21.216, "c": 21.424}, "sites": [["Eu", "8a", 0.125, 0.125, 0.125], ["Eu", "8b", 0.125, 0.125, 0.625], ["Eu", "16g", 0.125, 0.125, 0.373], ["Ga", "32h", 0.084, 0.3045, 0.2497], ["Ga", "32h", 0.1235, 0.2608, 0.7506], ["Se", "32h", 0.0013, 0.2501, 0.3362], ["Se", "32h", 0.0014, 0.2503, 0.6643], ["Se", "32h", -0.0005, 0.3429, 0.4988], ["Se", "32h", 0.015, 0.0823, 0.7512]], "relaxed_in": "r²SCAN+rVV10", "starting_structure": "a measured one from the Crystallography Open Database"}, "values": {"band_gap_by_PBE0_in_eV": 2.83}, "notes_on_the_results": {"notes": ["Band gap (PBE0): 2.83 eV, indirect, from Γ to a point near k = (0, 0.38, 0). At their nearest, the two edges' k-points lie 0.11 Å⁻¹ apart. Both edges belong to the spin of the negative moments. The least direct gap within one spin is 2.85 eV, at Γ. r²SCAN+rVV10's own gap is 0.28 eV, and direct. Here k is in the reciprocal axes of the conventional cell. With divalent europium this gap depends on the code: VASP's is usually narrower than our DFT code's.", "Moments in PBE0: Eu1 6.94 (6.89 before), Eu2 6.94 (6.90 before), Eu3 6.94 (6.89 before) μB, with a net moment of 0.00 μB per formula unit."]}, "run_times": {"this_calculation": ["Our DFT code, PBE0 single point (56 atoms, 4 k-points, spin-polarised): 4.4 min on 32 vCPUs (AMD EPYC).", "Our DFT code, PBE0 single point with band energies, 2 runs (56 atoms, 4 k-points, spin-polarised): 3.7 min (bands at 1 k-point) and 5.3 min (bands at 4 k-points) on 32 vCPUs (AMD EPYC).", "Together these used 7.1 vCPU-hours."]}}